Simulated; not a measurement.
{"formula": "BaPt2S3", "space_group": "P4_12_12", "property": "point defect", "of": {"defect": "F on S's site", "site": ["S", "8b", 0.165, 0.256, 0.7461]}, "method": {"name": "r²SCAN supercell at one k-point, searched from several starting structures in PBEsol, corrected for its size, and set against HSE06's band edges", "program": "VASP 6.6.1, with our DFT code for the band edges and the permittivity, and pydefect 0.10.1 for the correction"}, "notes": ["F₂ is taken as no richer than at 1000 K and 1 bar, and all else is at 0 K.", "Only the nearest neighbours are listed, so longer bonds may be left out.", "The remaining notes are on the crystal's structure and ground state.", "The gap in r²SCAN is typically 20 to 30% too narrow, by our tests."], "caution": "Some of these results are doubtful; see the notes after them.", "values": {"host_band_gap_eV": 2.07, "stable_charges": [1, -1], "further_charges_may_be_stable": true, "transition_levels": [{"charges": "+1/-1", "above_valence_band_eV": 0.92, "below_conduction_band_eV": 1.15}], "formation_energy_with_fermi_level_at_valence_band_top_eV": {"+1": 1.45, "0": 2.44, "-1": 3.29}, "formation_energy_with_fermi_level_in_mid_gap_eV": 2.25, "growth_for_these_energies": {"favours_the_defect": "most", "chemical_potentials_from_elements_at_0_K_eV": {"F": -4.39, "S": -1.09}, "in_equilibrium_with": ["elemental Pt", "solid PtS from the Materials Project", "solid BaF₂ from the Materials Project"]}, "capture_of_a_carrier": {"charge_before": 1, "captures": "electron", "zero_phonon_line_eV": 1.08, "relaxation_energy_eV": 0.54, "mean_phonon_energy_meV": null, "huang_rhys_factor": null, "classical_barrier_to_nonradiative_capture_eV": null, "emission_peak_if_radiative_eV": 0.54, "emission_width_at_300_K_eV": 0.4}}, "structure": {"cell": {"a": 6.815, "c": 12.387}, "sites": [["Ba", "4a", 0.1768, 0.1768, 0], ["Pt", "8b", 0.0062, 0.25, 0.3749], ["S", "4a", 0.7444, 0.7444, 0], ["S", "8b", 0.165, 0.256, 0.7461]], "relaxed_in": "r²SCAN", "starting_structure": "a measured one from the Crystallography Open Database"}, "ground_state": {"method": "r²SCAN", "program": "our DFT code", "energy_above_hull_meV_per_atom": 0, "magnetic_order": "none"}, "notes_on_the_results": {"notes": ["Charges from +1 to −1 were calculated, in a supercell of 48 atoms whose images lie 9.6 Å apart. There, at one mean-value k-point, away from Γ, VASP relaxed 14 defect structures with PBEsol, and then, with r²SCAN, the best at each charge that the defect held. A relaxation stops, often at its first step in the second functional, once it is predicted to gain under 4 meV more in the first or 8 meV in the second, and that gain is counted. One that runs out of steps may have up to 50 meV left. The size correction (after Kumagai and Oba) uses a static permittivity of 13.5 to 17.0 by axis. Of two sites it is on the one that is lowest at a charge of +1, by 1.66 eV in PBEsol. Its other charges were started only there, and on another site its levels may differ.", "Aligned by the mean electrostatic potential, HSE06's valence-band top lies 0.52 eV below r²SCAN's, and its conduction-band bottom 0.34 eV above r²SCAN's, whose gap is 1.21 eV with the supercell's settings. These values leave out spin–orbit coupling, which narrows the ground state's gap by 0.02 eV. Unless it is said below, a deep level stays put while those edges move, so its depth changes by that edge's shift.", "The level (+1/−1) takes more than one electron at once, but there the charge 0 lies 0.07 eV higher, so near that a negative U isn't shown.", "At a charge of +1, it has 2 Pt at 2.24 to 2.28 Å and 2 Ba at 3.02 Å, where S had 2 Pt at 2.34 Å and 1 Ba at 3.19 Å, and lies 0.6 Å off the site. At a charge of −1, it has 2 Ba at 2.41 Å, where S had 2 Pt at 2.34 Å and 1 Ba at 3.19 Å (of which 2 Pt are now 3.49 to 3.66 Å away), and lies 1.6 Å off the site.", "At a charge of +1 the defect can capture an electron from the conduction-band bottom, which frees 1.08 eV. The atoms then rearrange, by 9.0 amu^½ Å in mass-weighted distance, and give 0.54 eV to phonons, so the emission peaks at 0.54 eV. Of that relaxation, 0.10 eV is the correction for the cell's size, mostly for the ions' polarisation beyond it. The motion and its forces are only those within the cell. An atom moves by 1.5 Å or more, so that distance is too long if a like site lies nearer. By the forces that set off that motion, the phonons' mean energy is 19 meV, and so the Huang–Rhys factor is 28. That makes the band 0.24 eV wide at half its height in the cold, and 0.40 eV at 300 K. The two states' parabolas cross 0.13 eV up, which is the classical barrier to capture without light. Any error in HSE06's gap passes into these energies. This capture is at the level (+1/0), 0.99 eV above the valence-band top and 1.08 eV below the conduction-band bottom. That isn't among the levels above, since the state at a charge of 0 misses being stable by 0.07 eV where it comes nearest. In that state, with one unpaired electron and 78% of the atoms' spin on two Pt and two S, it has 2 Ba at 2.48 Å, where S had 2 Pt at 2.34 Å and 1 Ba at 3.19 Å (of which 2 Pt are now 3.09 to 3.25 Å away), and lies 1.1 Å off the site. One pair of parabolas doesn't describe so long a move, so the phonons' energy, the Huang–Rhys factor and the barrier can't be trusted. In our tests in GaN, this method's emission peaks were 0.15 to 0.9 eV too low.", "Another form of this crystal is 4 meV per atom lower, so this one may be unstable to a distortion that this supercell can't hold."], "on_the_method": {"known_error": "Twenty donors' levels were 0.15 eV from measured ones on average, but the seven deeper than 0.1 eV were 0.4 off and the worst 1.4; formation energies were 0.5 eV off for Schottky and Frenkel pairs, nearly all in halides, and a like calculation of neutral oxygen vacancies was 0.8 eV off."}}, "run_times": {"this_property": ["Our DFT code, r²SCAN single point (24 atoms, 16 k-points): 16 s on 4 vCPUs (AMD EPYC).", "Our DFT code, HSE06 single point with band energies (24 atoms, 32 k-points, bands at 3 k-points): 3.0 min on 32 vCPUs (AMD EPYC).", "Our DFT code, r²SCAN single point with band energies (24 atoms, 75 k-points, bands at 4 k-points): 16 s on 16 vCPUs (AMD EPYC).", "Our DFT code, r²SCAN DFPT Γ-point phonons, permittivity and Born charges with their ground state (24 atoms, 36 k-points, further k-points of its own for the field's response): 3.7 min on 16 vCPUs (AMD EPYC).", "pydefect, finite-size charge corrections, 16 runs: 3 to 4 s each on 4 vCPUs (AMD EPYC), summing to 50 s.", "Its runs, timed or not, include those on the perfect crystal, and any on an element, but not those behind its hull of competing phases."]}}